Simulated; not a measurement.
{"formula": "VCrNiIr", "space_group": "Pmmm", "property": "relaxed structure and formation energy", "method": {"name": "r²SCAN", "program": "dft", "known_error": "On magnetic metals in our tests, it missed measured formation enthalpies by 0.08 eV per atom and volumes by 2% on average. Its competing phases and elements may have used any of our builds. Put on one zero, their energies agreed within 0.13 meV per atom in nine of ten, but about one magnetic run in fifty ended in another state."}, "notes": ["A learned potential took the relaxation's first steps, and DFT finished it. No distortion of lower symmetry was looked for, except any that an order of spins or orbitals brings, so the crystal may be unstable against one.", "The values with spin–orbit coupling rest on a further run, with no atom moved and the spins started along c. All the others leave it out.", "The hull is built from a list of measured and predicted phases of these elements, in the same method. Most of those were relaxed by a learned potential and then loosely by DFT, which in a few left the potential's cell as it was.", "In our tests the cohesive energies of 22 transition metals missed by 0.4 eV per atom on average, and a compound carries its elements' errors in proportion.", "The states at the Fermi level are averaged over about 0.1 eV.", "Our list of phases has no other structure of this formula, so none was compared.", "r²SCAN puts the magnetic metals Cr, Fe and Co too low in energy beside many of their compounds, so one that has been made can seem unstable, most of all where that element is among its competing phases. In our tests, the formation energies of CoSb, Co₂P, Zr₂Co, HfCo₂, FeGe, FeSi and Cr₃Si lay about 0.1 to 0.2 eV per atom above measured ones, but those of Pt's alloys with Cr or Fe (CrPt₃, FePt, FePt₃ and Fe₃Pt) lay about as far below.", "r²SCAN can give a metal moments that are too large, or that the real one lacks, and can choose the wrong order."], "values": {"formation_energy_eV_per_atom": -0.262, "energy_above_hull_meV_per_atom": 57, "cohesive_energy_eV_per_atom": 5.25, "band_gap_eV": 0.0, "states_at_fermi_level_per_eV_per_atom": 0.79, "unenhanced_sommerfeld_coefficient_mJ_per_K2_per_mol_of_atoms": 1.85, "density_g_per_cm3": 11.65, "volume_Å3_per_atom": 12.61, "magnetic_order": "ferrimagnetic", "kind_of_order_is_decided_in_this_method": true, "net_moment_μB_per_formula_unit": 1.4, "formation_energy_with_spin_orbit_eV_per_atom": -0.264, "band_gap_with_spin_orbit_eV": 0.0, "states_at_fermi_level_with_spin_orbit_per_eV_per_atom": 0.8, "dimensions_of_bonding": 3, "is_polar": false, "nearest_neighbours_Å": {"Cr–Ni": 2.59, "V–Ir": 2.59}, "neighbours": {"V": "4 Ir at 2.59 Å, 4 Cr at 2.61 Å and 4 Ni at 2.63 Å [cuboctahedron]", "Cr": "4 Ni at 2.59 Å, 4 V at 2.61 Å and 4 Ir at 2.63 Å [cuboctahedron]", "Ni": "4 Cr at 2.59 Å, 4 Ir at 2.61 Å and 4 V at 2.63 Å [cuboctahedron]", "Ir": "4 V at 2.59 Å, 4 Ni at 2.61 Å and 4 Cr at 2.63 Å [cuboctahedron]"}, "shortest_distances_of_other_pairs_Å": {"V–V": 3.64, "Cr–Cr": 3.64, "Ni–Ni": 3.64, "Ir–Ir": 3.64}, "lowest_mixture_of_other_formulas": [{"formula": "VNi3", "space_group": "I4/mmm", "share_of_atoms": 0.333, "formation_energy_eV_per_atom": -0.223, "structure_is_from": "the Materials Project"}, {"formula": "VIr", "space_group": "Cmmm", "share_of_atoms": 0.25, "formation_energy_eV_per_atom": -0.605, "structure_is_from": "the Materials Project"}, {"formula": "Cr", "share_of_atoms": 0.25}, {"formula": "VIr3", "space_group": "P6_3/mmc", "share_of_atoms": 0.167, "formation_energy_eV_per_atom": -0.554, "structure_is_from": "the Materials Project"}], "energy_above_that_mixture_meV_per_atom": 57}, "structure": {"cell": {"a": 3.636, "b": 3.749, "c": 3.699}, "sites": [["V", "1a", 0, 0, 0], ["Cr", "1f", 0.5, 0.5, 0], ["Ni", "1g", 0, 0.5, 0.5], ["Ir", "1d", 0.5, 0, 0.5]], "relaxed_in": "r²SCAN", "before_relaxation": {"source": "a calculated one from the Alexandria database", "space_group": "Pmmm", "cell": {"a": 3.652, "b": 3.665, "c": 3.742}, "sites": [["V", "1a", 0, 0, 0], ["Cr", "1f", 0.5, 0.5, 0], ["Ni", "1g", 0, 0.5, 0.5], ["Ir", "1d", 0.5, 0, 0.5]]}}, "notes_on_the_results": {"notes": ["The formation energy is relative to bcc V, antiferromagnetic bcc Cr, ferromagnetic fcc Ni and fcc Ir.", "The VIr₃ in the mixture lies 19 meV per atom below a measured form, which is in space group Pm-3m (COD 1538096)."]}, "run_times": {"relaxation_and_ground_state": ["The learned potential PET-OMat, first guess at the structure, which DFT may not use (4 atoms): 11 s on 4 vCPUs (AMD EPYC).", "r²SCAN single point (4 atoms, 200 k-points, spin-polarised): 14 s on 4 vCPUs (AMD EPYC).", "r²SCAN relaxation (4 atoms, 686 k-points, spin-polarised, 7 steps): 21 s on 4 vCPUs (AMD EPYC).", "r²SCAN relaxation, 2 runs (spin-polarised): 27 s (4 atoms, 4,056 k-points, 5 steps) and 40 s (8 atoms, 392 k-points, 12 steps) on 16 vCPUs (AMD EPYC).", "r²SCAN single point, 12 runs (light settings): from 10 s (4 atoms, 896 k-points) to 53 s (8 atoms, 448 k-points, spin-polarised) on 4 vCPUs (AMD EPYC), summing to 5.2 min.", "r²SCAN single point, 3 runs (8 atoms, spin-polarised): from 11 s (448 k-points, light settings) to 19 s (880 k-points) on 16 vCPUs (AMD EPYC), summing to 42 s.", "r²SCAN single point with band energies (4 atoms, 4,056 k-points, bands at 667 k-points, spin-polarised): 19 s on 16 vCPUs (AMD EPYC).", "r²SCAN single point with density of states (4 atoms, 2,662 k-points, spin-polarised): 16 s on 16 vCPUs (AMD EPYC).", "r²SCAN+SOC single point with density of states (4 atoms, 2,662 k-points): 40 s on 16 vCPUs (AMD EPYC).", "Together these used 73 vCPU-minutes."]}}